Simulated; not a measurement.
{"series": "Fluorite oxides with 1 Mg on cation sites and 1 anion vacancy, in a cell of 32 formula units, as a (111) film at -2% strain", "what_changes": "the host", "about": "These values are gathered from the members' own records, and the series may have further members that aren't given here. A pair of members is compared in the methods that have both. The methods disagree on it if two put it in opposite orders, each by more than any stated margin, and it's otherwise too close to tell if one is within that margin. Signs are counted likewise. A percentage is null where the mean size is within the margin. Agreement between methods doesn't show that they're right.", "quantities": [{"quantity": "the monoclinic (P2₁/c) phase's energy over that of the polar phase in the film's named orientation, in meV per formula unit", "methods_and_checks": ["DFT, from structures that the learned potential PET-MAD proposed. Each semilocal functional has its own relaxations, and any other method is a single point on those of r²SCAN+rVV10. A film is a bulk cell, strained from its own composition's stress-free polar phase. This phase takes its lowest orientation on that plane in r²SCAN+rVV10, while the polar one that it's set against isn't turned. The other methods mostly keep that orientation, which needn't be their lowest. The nearest checks against measurements follow, for r²SCAN+rVV10. The tetragonal phase's energy over the monoclinic's at 0 K, against the heats of that change in hot HfO2 and ZrO2: 28% too high on 2 values (mark 30%); the change is 98% off. This missed our marks. Whether the dopants with which one lab found a high remanent polarisation (Y, La, Sr, Ba, Nd, Sm and Er) favour polar over monoclinic HfO2, at 6.25%, more than those with a low one (Al, Ga, In, Mg, Co and Ni): 42 of 42 pairs go the right way. This met our marks. The order within either group wasn't tested. Which way HfO2's phases move with more Y, Sr, Ba, Mg or Ce, against experiment: 5 of 6 go the right way. This met our marks. The wrong one is Mg's."], "members": [{"member": "Hf0.5Zr0.5O2", "note": "Its own record lists a doubt. The cell that is listed as the monoclinic phase is strongly distorted, and lies 43% of the way to the tetragonal phase. In LDA, the monoclinic phase relaxed to a structure nearer to the tetragonal phase.", "r²SCAN": -4.1, "PBEsol": 2.8, "HSE06": -15.9}, {"member": "HfO2", "note": "A cell that was begun as the Pbcn phase ended nearest to the monoclinic one, 2.3 meV per formula unit lower in r²SCAN+rVV10, and isn't counted. Its own record lists a doubt. The cell that is listed as the monoclinic phase is strongly distorted, and lies 34% of the way to the tetragonal phase.", "r²SCAN": -5.8, "PBEsol": 2.5, "LDA": 19.6, "HSE06": -21.9}, {"member": "ZrO2", "note": "No value, as the monoclinic phase relaxed to a structure nearer to the tetragonal phase."}]}, {"quantity": "the tetragonal (P4₂/nmc) phase's energy over that of the polar phase in the film's named orientation, in meV per formula unit", "methods_and_checks": ["DFT, from structures that the learned potential PET-MAD proposed. Each semilocal functional has its own relaxations, and any other method is a single point on those of r²SCAN+rVV10. A film is a bulk cell, strained from its own composition's stress-free polar phase. This phase takes its lowest orientation on that plane in r²SCAN+rVV10, while the polar one that it's set against isn't turned. The other methods mostly keep that orientation, which needn't be their lowest. The nearest checks against measurements follow, for r²SCAN+rVV10. The tetragonal phase's energy over the monoclinic's at 0 K, against the heats of that change in hot HfO2 and ZrO2: 28% too high on 2 values (mark 30%); the change is 98% off. This missed our marks. Whether the dopants with which one lab found a high remanent polarisation (Y, La, Sr, Ba, Nd, Sm and Er) favour polar over monoclinic HfO2, at 6.25%, more than those with a low one (Al, Ga, In, Mg, Co and Ni): 42 of 42 pairs go the right way. This met our marks. The order within either group wasn't tested. Which way HfO2's phases move with more Y, Sr, Ba, Mg or Ce, against experiment: 5 of 6 go the right way. This met our marks. The wrong one is Mg's."], "members": [{"member": "Hf0.5Zr0.5O2", "note": "Its own record lists a doubt. The cell that is listed as tetragonal is so only on average. It has distorted with the cell's own period, and only 48% of the Hf and Zr that could have eight bonds keep them. An undistorted tetragonal phase would lie higher.", "r²SCAN+rVV10": 15.8, "r²SCAN": 15.9, "PBEsol": 12.1, "LDA": 5.9, "HSE06": 9.9}, {"member": "HfO2", "note": "Its own record lists a doubt. The cell that is listed as tetragonal is so only on average. It has distorted with the cell's own period, and only 52% of the Hf and Zr that could have eight bonds keep them. An undistorted tetragonal phase would lie higher.", "r²SCAN+rVV10": 38.4, "r²SCAN": 39.1, "PBEsol": 33.7, "LDA": 24.6, "HSE06": 26.9}, {"member": "ZrO2", "r²SCAN+rVV10": -3.8, "r²SCAN": 0.9, "PBEsol": -3.6, "LDA": -21.3, "HSE06": 1.9}], "agreement": {"margin": 2.0, "all methods": {"on_each_member's_sign": {"agree": 2, "disagree": 0, "too_close_to_tell": 1}, "on_each_pair's_order": {"agree": 3, "disagree": 0}}, "r²SCAN against r²SCAN+rVV10": {"on_each_member's_sign": {"agree": 2, "disagree": 0, "too_close_to_tell": 1}, "on_each_pair's_order": {"agree": 3, "disagree": 0}, "mean_difference": 1.83, "mean_absolute_difference_as_percent_of_the_mean_size": 9.5, "mean_absolute_difference_in_changes_between_members_as_percent_of_their_mean_size": 10.9}, "PBEsol against r²SCAN+rVV10": {"on_each_member's_sign": {"agree": 3, "disagree": 0}, "on_each_pair's_order": {"agree": 3, "disagree": 0}, "mean_difference": -2.73, "mean_absolute_difference_as_percent_of_the_mean_size": 14.8, "mean_absolute_difference_in_changes_between_members_as_percent_of_their_mean_size": 11.6}, "LDA against r²SCAN+rVV10": {"on_each_member's_sign": {"agree": 3, "disagree": 0}, "on_each_pair's_order": {"agree": 3, "disagree": 0}, "mean_difference": -13.7, "mean_absolute_difference_as_percent_of_the_mean_size": 71.0, "mean_absolute_difference_in_changes_between_members_as_percent_of_their_mean_size": 18.0}, "HSE06 against r²SCAN+rVV10": {"on_each_member's_sign": {"agree": 2, "disagree": 0, "too_close_to_tell": 1}, "on_each_pair's_order": {"agree": 3, "disagree": 0}, "mean_difference": -3.9, "mean_absolute_difference_as_percent_of_the_mean_size": 39.8, "mean_absolute_difference_in_changes_between_members_as_percent_of_their_mean_size": 40.8}}}, {"quantity": "the best-oriented polar phase's energy over that of the polar phase in the film's named orientation, in meV per formula unit", "methods_and_checks": ["DFT, from structures that the learned potential PET-MAD proposed. Each semilocal functional has its own relaxations, and any other method is a single point on those of r²SCAN+rVV10. A film is a bulk cell, strained from its own composition's stress-free polar phase. This phase takes its lowest orientation on that plane in r²SCAN+rVV10, while the polar one that it's set against isn't turned. The other methods mostly keep that orientation, which needn't be their lowest. The nearest checks against measurements follow, for r²SCAN+rVV10. The tetragonal phase's energy over the monoclinic's at 0 K, against the heats of that change in hot HfO2 and ZrO2: 28% too high on 2 values (mark 30%); the change is 98% off. This missed our marks. Whether the dopants with which one lab found a high remanent polarisation (Y, La, Sr, Ba, Nd, Sm and Er) favour polar over monoclinic HfO2, at 6.25%, more than those with a low one (Al, Ga, In, Mg, Co and Ni): 42 of 42 pairs go the right way. This met our marks. The order within either group wasn't tested. Which way HfO2's phases move with more Y, Sr, Ba, Mg or Ce, against experiment: 5 of 6 go the right way. This met our marks. The wrong one is Mg's."], "members": [{"member": "Hf0.5Zr0.5O2", "r²SCAN+rVV10": 0.0, "r²SCAN": 0.0, "PBEsol": 0.0, "LDA": 0.0, "HSE06": 0.0}, {"member": "HfO2", "r²SCAN+rVV10": 0.0, "r²SCAN": 0.0, "PBEsol": 0.0, "LDA": 0.0, "HSE06": 0.0}, {"member": "ZrO2", "r²SCAN+rVV10": 0.0, "r²SCAN": 0.0, "PBEsol": 0.0, "LDA": 0.0, "HSE06": 0.0}], "agreement": {"margin": 2.0, "all methods": {"on_each_member's_sign": {"agree": 0, "disagree": 0, "too_close_to_tell": 3}, "on_each_pair's_order": {"agree": 0, "disagree": 0, "too_close_to_tell": 3}}, "r²SCAN against r²SCAN+rVV10": {"on_each_member's_sign": {"agree": 0, "disagree": 0, "too_close_to_tell": 3}, "on_each_pair's_order": {"agree": 0, "disagree": 0, "too_close_to_tell": 3}, "mean_difference": 0.0, "mean_absolute_difference_as_percent_of_the_mean_size": null, "mean_absolute_difference_in_changes_between_members_as_percent_of_their_mean_size": null}, "PBEsol against r²SCAN+rVV10": {"on_each_member's_sign": {"agree": 0, "disagree": 0, "too_close_to_tell": 3}, "on_each_pair's_order": {"agree": 0, "disagree": 0, "too_close_to_tell": 3}, "mean_difference": 0.0, "mean_absolute_difference_as_percent_of_the_mean_size": null, "mean_absolute_difference_in_changes_between_members_as_percent_of_their_mean_size": null}, "LDA against r²SCAN+rVV10": {"on_each_member's_sign": {"agree": 0, "disagree": 0, "too_close_to_tell": 3}, "on_each_pair's_order": {"agree": 0, "disagree": 0, "too_close_to_tell": 3}, "mean_difference": 0.0, "mean_absolute_difference_as_percent_of_the_mean_size": null, "mean_absolute_difference_in_changes_between_members_as_percent_of_their_mean_size": null}, "HSE06 against r²SCAN+rVV10": {"on_each_member's_sign": {"agree": 0, "disagree": 0, "too_close_to_tell": 3}, "on_each_pair's_order": {"agree": 0, "disagree": 0, "too_close_to_tell": 3}, "mean_difference": 0.0, "mean_absolute_difference_as_percent_of_the_mean_size": null, "mean_absolute_difference_in_changes_between_members_as_percent_of_their_mean_size": null}}}, {"quantity": "the polar phase's gap, in eV", "methods_and_checks": ["DFT, from structures that the learned potential PET-MAD proposed. Each semilocal functional has its own relaxations, and any other method is a single point on those of r²SCAN+rVV10. A film is a bulk cell, strained from its own composition's stress-free polar phase. The gap counts a defect's level. The nearest checks against measurements follow. The HSE06 gap, against a film of Hf0.5Zr0.5O2: 6% too high on 1 value (mark 10%). This met our marks."], "members": [{"member": "Hf0.5Zr0.5O2", "r²SCAN+rVV10": 4.13, "r²SCAN": 4.2, "PBEsol": 3.7, "LDA": 3.67, "HSE06": 5.29}, {"member": "HfO2", "r²SCAN+rVV10": 4.21, "r²SCAN": 4.3, "PBEsol": 3.8, "LDA": 3.74, "HSE06": 5.4}, {"member": "ZrO2", "r²SCAN+rVV10": 4.02, "r²SCAN": 4.08, "PBEsol": 3.61, "LDA": 3.58, "HSE06": 5.17}], "agreement": {"margin": 0.03, "all methods": {"on_each_member's_sign": {"agree": 3, "disagree": 0}, "on_each_pair's_order": {"agree": 3, "disagree": 0}}, "r²SCAN against r²SCAN+rVV10": {"on_each_member's_sign": {"agree": 3, "disagree": 0}, "on_each_pair's_order": {"agree": 3, "disagree": 0}, "mean_difference": 0.0733, "mean_absolute_difference_as_percent_of_the_mean_size": 1.8, "mean_absolute_difference_in_changes_between_members_as_percent_of_their_mean_size": 15.8}, "PBEsol against r²SCAN+rVV10": {"on_each_member's_sign": {"agree": 3, "disagree": 0}, "on_each_pair's_order": {"agree": 3, "disagree": 0}, "mean_difference": -0.417, "mean_absolute_difference_as_percent_of_the_mean_size": 10.1, "mean_absolute_difference_in_changes_between_members_as_percent_of_their_mean_size": 10.5}, "LDA against r²SCAN+rVV10": {"on_each_member's_sign": {"agree": 3, "disagree": 0}, "on_each_pair's_order": {"agree": 3, "disagree": 0}, "mean_difference": -0.457, "mean_absolute_difference_as_percent_of_the_mean_size": 11.1, "mean_absolute_difference_in_changes_between_members_as_percent_of_their_mean_size": 15.8}, "HSE06 against r²SCAN+rVV10": {"on_each_member's_sign": {"agree": 3, "disagree": 0}, "on_each_pair's_order": {"agree": 3, "disagree": 0}, "mean_difference": 1.17, "mean_absolute_difference_as_percent_of_the_mean_size": 28.3, "mean_absolute_difference_in_changes_between_members_as_percent_of_their_mean_size": 21.1}}}, {"quantity": "the barrier to uniform reversal by the tetragonal structure, in meV per formula unit", "methods_and_checks": ["DFT, from structures that the learned potential PET-MAD proposed. Each semilocal functional has its own relaxations, and any other method is a single point on those of r²SCAN+rVV10. A film is a bulk cell, strained from its own composition's stress-free polar phase. A barrier is its top over the starting state, so it leaves out the larger climb from any lower structure on the way. Barriers have no measured values. The nearest checks against measurements follow, for r²SCAN+rVV10. The steepest slope of a uniform reversal's energy against its polarisation, on the route where it's least, against the coercive fields along c of (111) HfO2 films with Ce, Y or Zr: 7.7 times as large on 5 values (mark 50%). This missed our marks. Films switch by nuclei and moving walls."], "members": [{"member": "Hf0.5Zr0.5O2", "r²SCAN+rVV10": 42.3, "r²SCAN": 40.4, "PBEsol": 39.9, "LDA": 37.6, "HSE06": 36.2}, {"member": "HfO2", "r²SCAN+rVV10": 59.9, "r²SCAN": 56.6, "PBEsol": 54.6, "LDA": 54.9, "HSE06": 48.4}, {"member": "ZrO2", "note": "Its own record lists a doubt. The free path reaches the same state as the route by the tetragonal structure over a lower top whose rows are also in step, so that band's barrier may be only an upper bound. The rest of the free path needn't be uniform, though.", "r²SCAN": 25.5, "PBEsol": 25.2, "LDA": 22.7, "HSE06": 24.1}]}, {"quantity": "the barrier to uniform reversal across the cation planes, in meV per formula unit", "methods_and_checks": ["DFT, from structures that the learned potential PET-MAD proposed. Each semilocal functional has its own relaxations, and any other method is a single point on those of r²SCAN+rVV10. A film is a bulk cell, strained from its own composition's stress-free polar phase. A barrier is its top over the starting state, so it leaves out the larger climb from any lower structure on the way. Barriers have no measured values. The nearest checks against measurements follow, for r²SCAN+rVV10. The steepest slope of a uniform reversal's energy against its polarisation, on the route where it's least, against the coercive fields along c of (111) HfO2 films with Ce, Y or Zr: 7.7 times as large on 5 values (mark 50%). This missed our marks. Films switch by nuclei and moving walls."], "members": [{"member": "Hf0.5Zr0.5O2", "r²SCAN+rVV10": 131.0, "r²SCAN": 142.5, "PBEsol": 134.3, "LDA": 129.9, "HSE06": 157.6}, {"member": "HfO2", "r²SCAN+rVV10": 147.1, "r²SCAN": 158.6, "PBEsol": 149.2, "LDA": 142.9, "HSE06": 170.7}, {"member": "ZrO2", "r²SCAN+rVV10": 111.5, "r²SCAN": 122.8, "PBEsol": 116.9, "LDA": 113.6, "HSE06": 141.7}], "agreement": {"margin": 2.0, "all methods": {"on_each_member's_sign": {"agree": 3, "disagree": 0}, "on_each_pair's_order": {"agree": 3, "disagree": 0}}, "r²SCAN against r²SCAN+rVV10": {"on_each_member's_sign": {"agree": 3, "disagree": 0}, "on_each_pair's_order": {"agree": 3, "disagree": 0}, "mean_absolute_difference_as_percent_of_the_mean_size": 8.8, "mean_absolute_difference_in_changes_between_members_as_percent_of_their_mean_size": 0.6}, "PBEsol against r²SCAN+rVV10": {"on_each_member's_sign": {"agree": 3, "disagree": 0}, "on_each_pair's_order": {"agree": 3, "disagree": 0}, "mean_difference": 3.6, "mean_absolute_difference_as_percent_of_the_mean_size": 2.8, "mean_absolute_difference_in_changes_between_members_as_percent_of_their_mean_size": 9.3}, "LDA against r²SCAN+rVV10": {"on_each_member's_sign": {"agree": 3, "disagree": 0}, "on_each_pair's_order": {"agree": 3, "disagree": 0}, "mean_difference": -1.07, "mean_absolute_difference_as_percent_of_the_mean_size": 1.9, "mean_absolute_difference_in_changes_between_members_as_percent_of_their_mean_size": 17.7}, "HSE06 against r²SCAN+rVV10": {"on_each_member's_sign": {"agree": 3, "disagree": 0}, "on_each_pair's_order": {"agree": 3, "disagree": 0}, "mean_difference": 26.8, "mean_absolute_difference_as_percent_of_the_mean_size": 20.6, "mean_absolute_difference_in_changes_between_members_as_percent_of_their_mean_size": 18.5}}}, {"quantity": "the barrier on the lowest free path found, in meV per formula unit", "methods_and_checks": ["DFT, from structures that the learned potential PET-MAD proposed. Each semilocal functional has its own relaxations, and any other method is a single point on those of r²SCAN+rVV10. A film is a bulk cell, strained from its own composition's stress-free polar phase. A barrier is its top over the starting state, so it leaves out the larger climb from any lower structure on the way. On a free path the rows of atoms needn't reverse in step, so its barrier depends on the cell's size. The main method is r²SCAN+rVV10. The other methods have only the saddle that is highest in the main one. Barriers have no measured values. The nearest checks against measurements follow, for r²SCAN+rVV10. The steepest slope of a uniform reversal's energy against its polarisation, on the route where it's least, against the coercive fields along c of (111) HfO2 films with Ce, Y or Zr: 7.7 times as large on 5 values (mark 50%). This missed our marks. Films switch by nuclei and moving walls."], "members": [{"member": "Hf0.5Zr0.5O2", "r²SCAN+rVV10": 27.2, "r²SCAN": 27.6, "PBEsol": 25.2, "LDA": 27.6, "HSE06": 29.4}, {"member": "HfO2", "r²SCAN+rVV10": 29.3, "r²SCAN": 29.3, "PBEsol": 26.9, "LDA": 29.5, "HSE06": 28.3}, {"member": "ZrO2", "note": "Its rows are in step at its top.", "r²SCAN+rVV10": 19.6, "r²SCAN": 18.8, "PBEsol": 18.1, "LDA": 14.4, "HSE06": 17.5}], "agreement": {"margin": 2.0, "all methods": {"on_each_member's_sign": {"agree": 3, "disagree": 0}, "on_each_pair's_order": {"agree": 2, "disagree": 0, "too_close_to_tell": 1}}, "r²SCAN against r²SCAN+rVV10": {"on_each_member's_sign": {"agree": 3, "disagree": 0}, "on_each_pair's_order": {"agree": 2, "disagree": 0, "too_close_to_tell": 1}, "mean_difference": -0.133, "mean_absolute_difference_as_percent_of_the_mean_size": 1.6, "mean_absolute_difference_in_changes_between_members_as_percent_of_their_mean_size": 12.4}, "PBEsol against r²SCAN+rVV10": {"on_each_member's_sign": {"agree": 3, "disagree": 0}, "on_each_pair's_order": {"agree": 2, "disagree": 0, "too_close_to_tell": 1}, "mean_difference": -1.97, "mean_absolute_difference_as_percent_of_the_mean_size": 7.8, "mean_absolute_difference_in_changes_between_members_as_percent_of_their_mean_size": 9.3}, "LDA against r²SCAN+rVV10": {"on_each_member's_sign": {"agree": 3, "disagree": 0}, "on_each_pair's_order": {"agree": 2, "disagree": 0, "too_close_to_tell": 1}, "mean_difference": -1.53, "mean_absolute_difference_as_percent_of_the_mean_size": 7.6, "mean_absolute_difference_in_changes_between_members_as_percent_of_their_mean_size": 57.7}, "HSE06 against r²SCAN+rVV10": {"on_each_member's_sign": {"agree": 3, "disagree": 0}, "on_each_pair's_order": {"agree": 2, "disagree": 0, "too_close_to_tell": 1}, "mean_difference": -0.3, "mean_absolute_difference_as_percent_of_the_mean_size": 7.0, "mean_absolute_difference_in_changes_between_members_as_percent_of_their_mean_size": 44.3}}}, {"quantity": "the polarisation that reverses by the tetragonal structure, in μC/cm²", "methods_and_checks": ["DFT, from structures that the learned potential PET-MAD proposed. Each semilocal functional has its own relaxations, and any other method is a single point on those of r²SCAN+rVV10. A film is a bulk cell, strained from its own composition's stress-free polar phase. The nearest checks against measurements follow, for r²SCAN+rVV10. The polarisation by the tetragonal route, against spontaneous ones inferred from Y-doped HfO2 films: 12% off on 3 values (mark 20%). This met our marks. That polarisation, against √3 times the remanent one of (111) HfO2 films with Ce, Y or Zr: 2.1 times as large on 5 values (mark 20%); the changes are 46% off; 2 of 2 go the right way. This missed our marks. A remanent value counts only the part of a film that is polar and switches."], "members": [{"member": "Hf0.5Zr0.5O2", "r²SCAN+rVV10": 52.5, "r²SCAN": 50.9, "PBEsol": 53.1, "LDA": 54.8}, {"member": "HfO2", "r²SCAN+rVV10": 53.1, "r²SCAN": 51.5, "PBEsol": 53.5, "LDA": 55.7}, {"member": "ZrO2", "r²SCAN+rVV10": 52.3, "r²SCAN": 50.5, "PBEsol": 52.9, "LDA": 54.2}], "agreement": {"margin": 0.3, "all methods": {"on_each_member's_sign": {"agree": 3, "disagree": 0}, "on_each_pair's_order": {"agree": 2, "disagree": 0, "too_close_to_tell": 1}}, "r²SCAN against r²SCAN+rVV10": {"on_each_member's_sign": {"agree": 3, "disagree": 0}, "on_each_pair's_order": {"agree": 2, "disagree": 0, "too_close_to_tell": 1}, "mean_difference": -1.67, "mean_absolute_difference_as_percent_of_the_mean_size": 3.2, "mean_absolute_difference_in_changes_between_members_as_percent_of_their_mean_size": 25.0}, "PBEsol against r²SCAN+rVV10": {"on_each_member's_sign": {"agree": 3, "disagree": 0}, "on_each_pair's_order": {"agree": 2, "disagree": 0, "too_close_to_tell": 1}, "mean_difference": 0.533, "mean_absolute_difference_as_percent_of_the_mean_size": 1.0, "mean_absolute_difference_in_changes_between_members_as_percent_of_their_mean_size": 25.0}, "LDA against r²SCAN+rVV10": {"on_each_member's_sign": {"agree": 3, "disagree": 0}, "on_each_pair's_order": {"agree": 2, "disagree": 0, "too_close_to_tell": 1}, "mean_difference": 2.27, "mean_absolute_difference_as_percent_of_the_mean_size": 4.3, "mean_absolute_difference_in_changes_between_members_as_percent_of_their_mean_size": 87.5}}}, {"quantity": "the polarisation that reverses across the cation planes, in μC/cm²", "methods_and_checks": ["DFT, from structures that the learned potential PET-MAD proposed. Each semilocal functional has its own relaxations, and any other method is a single point on those of r²SCAN+rVV10. A film is a bulk cell, strained from its own composition's stress-free polar phase. The nearest checks against measurements follow, for r²SCAN+rVV10. The polarisation by the tetragonal route, against spontaneous ones inferred from Y-doped HfO2 films: 12% off on 3 values (mark 20%). This met our marks. That polarisation, against √3 times the remanent one of (111) HfO2 films with Ce, Y or Zr: 2.1 times as large on 5 values (mark 20%); the changes are 46% off; 2 of 2 go the right way. This missed our marks. A remanent value counts only the part of a film that is polar and switches."], "members": [{"member": "Hf0.5Zr0.5O2", "r²SCAN+rVV10": 65.0, "r²SCAN": 66.1, "PBEsol": 64.8, "LDA": 64.9}, {"member": "HfO2", "r²SCAN+rVV10": 65.5, "r²SCAN": 66.5, "PBEsol": 65.2, "LDA": 65.1}, {"member": "ZrO2", "r²SCAN+rVV10": 64.1, "r²SCAN": 65.4, "PBEsol": 64.1, "LDA": 64.7}], "agreement": {"margin": 0.3, "all methods": {"on_each_member's_sign": {"agree": 3, "disagree": 0}, "on_each_pair's_order": {"agree": 1, "disagree": 0, "too_close_to_tell": 2}}, "r²SCAN against r²SCAN+rVV10": {"on_each_member's_sign": {"agree": 3, "disagree": 0}, "on_each_pair's_order": {"agree": 3, "disagree": 0}, "mean_difference": 1.13, "mean_absolute_difference_as_percent_of_the_mean_size": 1.7, "mean_absolute_difference_in_changes_between_members_as_percent_of_their_mean_size": 21.4}, "PBEsol against r²SCAN+rVV10": {"on_each_member's_sign": {"agree": 3, "disagree": 0}, "on_each_pair's_order": {"agree": 3, "disagree": 0}, "mean_difference": -0.167, "mean_absolute_difference_as_percent_of_the_mean_size": 0.3, "mean_absolute_difference_in_changes_between_members_as_percent_of_their_mean_size": 21.4}, "LDA against r²SCAN+rVV10": {"on_each_member's_sign": {"agree": 3, "disagree": 0}, "on_each_pair's_order": {"agree": 1, "disagree": 0, "too_close_to_tell": 2}, "mean_difference": 0.0333, "mean_absolute_difference_as_percent_of_the_mean_size": 0.6, "mean_absolute_difference_in_changes_between_members_as_percent_of_their_mean_size": 71.4}}}]}